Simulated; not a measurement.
{"formula": "ScAl3", "space_group": "Pm-3m", "property": "an error bar on a formation energy", "method": {"name": "BEEF-vdW's ensemble, starting from the crystal as relaxed in r²SCAN", "program": "VASP 6.6.1", "settings": {"compare": "elements"}, "run_in": "BEEF-vdW", "as_run": ["Energies in BEEF-vdW, by VASP. Each spread is one standard deviation over its ensemble of functionals, with the structures and densities held.", "The crystal was relaxed again in BEEF-vdW, without spin, as its ground state had no moments, and its volume grew by 0.7%."], "by_quantity": ["formation energy: BEEF-vdW, with its ensemble's spread"], "in_general": "The crystal, its elements and competing phases are relaxed in BEEF-vdW, a trained functional with an ensemble of variants (Wellendorff et al., 2012). Of our 124 nonmagnetic compounds, 65% had a measured enthalpy within one spread. BEEF-vdW's formation enthalpies were 0.18 eV per atom too shallow for insulators, 0.12 for carbides, nitrides and borides, and about right for intermetallics. The spread misses errors that all variants share, as in NiO. VASP gives the energies, their parts, forces and stresses, and ASE makes the ensemble's members from the parts. Our own scripts step the structures to their minima, take differences between phases, and work out the members' spread and shares."}, "notes": ["Energies in BEEF-vdW, by VASP. Each spread is one standard deviation over its ensemble of functionals, with the structures and densities held.", "It wasn't set against any competing phase."], "structure": {"cell": {"a": 4.086}, "sites": [["Sc", "1a", 0, 0, 0], ["Al", "3c", 0, 0.5, 0.5]], "relaxed_in": "r²SCAN", "starting_structure": "a calculated one from the Materials Project"}, "values": {"formation_energy_in_BEEF-vdW_in_eV_per_atom": -0.461, "spread_of_the_formation_energy_over_BEEF-vdW's_ensemble_in_eV_per_atom": 0.04}, "notes_on_the_results": {"notes": ["The crystal was relaxed again in BEEF-vdW, without spin, as its ground state had no moments, and its volume grew by 0.7%.", "Formation energy: −0.461 eV per atom, with a spread of 0.040, from hcp Sc (space group P6_3/mmc, ferromagnetic in BEEF-vdW, unlike the real metal) and fcc Al (space group Fm-3m)."], "on_the_method": {"uncertainty_of_the_calculation": {"formation energy": "0.04 eV per atom"}}}, "run_times": {"this_calculation": ["VASP, BEEF-vdW single point (4 atoms, 5×5×5 k-mesh, light settings): 11 s on 16 vCPUs (Intel Xeon).", "The learned potential PET-OMat, finite-difference Hessian to precondition DFT's relaxation, 2 runs (4 atoms): 12 s each on 4 vCPUs (AMD EPYC).", "VASP, BEEF-vdW relaxation, 2 runs (4 atoms, 3 steps): 27 s (250 k-points) and 2.0 min (1,458 k-points) on 16 vCPUs.", "VASP, BEEF-vdW single point with its error ensemble, 3 runs: from 16 s (1 atom, 19×19×19 k-mesh) to 95 s (2 atoms, 2,560 k-points, spin-polarised) on 16 vCPUs, summing to 2.3 min.", "Together these used 81 vCPU-minutes."]}}